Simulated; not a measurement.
{"formula": "La5O2NS4", "space_group": "C2/m", "property": "electric field gradients and quadrupole couplings", "method": {"name": "r²SCAN", "program": "dft", "known_error": "In our tests on 74 crystals, 83 quadrupole couplings of various elements lay typically 10% from the measured ones, and within 25% four times in five, though small ones can be far off."}, "notes": ["The gradients are for atoms at rest. Vzz is the tensor's principal value of largest size. A coupling is the size of eQVzz/h, for the isotope's tabulated quadrupole moment Q (Stone, IAEA, INDC(NDS)-0833, 2021). A site's number counts its element's sites in the structure's order.", "The remaining notes are on the crystal's structure and ground state.", "The gap in r²SCAN is typically 20 to 30% too narrow, by our tests."], "caution": "Some of these results are doubtful; see the notes after them.", "structure": {"cell": {"a": 15.785, "b": 4.097, "c": 16.789, "beta": 101.03}, "sites": [["La", "4i", 0.0165, 0, 0.1673], ["La", "4i", 0.0777, 0, 0.5933], ["La", "4i", 0.2666, 0, 0.2064], ["La", "4i", 0.3591, 0, 0.5859], ["La", "4i", 0.3756, 0, 0.9755], ["O", "4i", 0.138, 0, 0.0964], ["O", "4i", 0.4966, 0, 0.0857], ["N", "4i", 0.0728, 0, 0.4504], ["S", "4i", 0.1786, 0, 0.9005], ["S", "4i", 0.2869, 0, 0.4057], ["S", "4i", 0.3426, 0, 0.7567], ["S", "4i", 0.453, 0, 0.2835]], "relaxed_in": "r²SCAN", "starting_structure": "a calculated one from the Materials Project"}, "values": {"sites": {"La1": {"Vzz_1e21_V_per_m2": 13.9, "asymmetry": 0.54, "isotope": "139La", "quadrupole_coupling_size_MHz": 69.2, "highest_NQR_line_MHz": 14.4}, "La2": {"Vzz_1e21_V_per_m2": -13.6, "asymmetry": 0.83, "isotope": "139La", "quadrupole_coupling_size_MHz": 68.0, "highest_NQR_line_MHz": 13.5}, "La3": {"Vzz_1e21_V_per_m2": -8.98, "asymmetry": 0.02, "isotope": "139La", "quadrupole_coupling_size_MHz": 44.7, "highest_NQR_line_MHz": 9.58}, "La4": {"Vzz_1e21_V_per_m2": 14.0, "asymmetry": 0.86, "isotope": "139La", "quadrupole_coupling_size_MHz": 69.6, "highest_NQR_line_MHz": 13.7}, "La5": {"Vzz_1e21_V_per_m2": 5.65, "asymmetry": 0.72, "isotope": "139La", "quadrupole_coupling_size_MHz": 28.1, "highest_NQR_line_MHz": 5.69}, "O1": {"Vzz_1e21_V_per_m2": 1.53, "asymmetry": 0.85, "isotope": "17O", "quadrupole_coupling_size_MHz": 0.949, "highest_NQR_line_MHz": 0.257}, "O2": {"Vzz_1e21_V_per_m2": 1.5, "asymmetry": 0.38, "isotope": "17O", "quadrupole_coupling_size_MHz": 0.931, "highest_NQR_line_MHz": 0.272}, "N": {"Vzz_1e21_V_per_m2": 0.94, "asymmetry": 0.97, "Vzz_axis": "along b", "isotope": "14N", "quadrupole_coupling_size_MHz": 0.463, "highest_NQR_line_MHz": 0.46}, "S1": {"Vzz_1e21_V_per_m2": 1.04, "asymmetry": 0.2, "isotope": "33S", "quadrupole_coupling_size_MHz": 1.75, "highest_NQR_line_MHz": 0.882}, "S2": {"Vzz_1e21_V_per_m2": -1.18, "asymmetry": 0.93, "isotope": "33S", "quadrupole_coupling_size_MHz": 1.97, "highest_NQR_line_MHz": 1.12}, "S3": {"Vzz_1e21_V_per_m2": -2.0, "asymmetry": 0.01, "isotope": "33S", "quadrupole_coupling_size_MHz": 3.35, "highest_NQR_line_MHz": 1.68}, "S4": {"Vzz_1e21_V_per_m2": -1.5, "asymmetry": 0.34, "isotope": "33S", "quadrupole_coupling_size_MHz": 2.52, "highest_NQR_line_MHz": 1.28}}}, "ground_state": {"method": "r²SCAN", "program": "dft", "energy_above_hull_meV_per_atom": 3, "magnetic_order": "none"}, "notes_on_the_results": {"notes": ["By Löwdin's projections, N's p orbital along the axis of Vzz holds 1.36 electrons, and the two across it 1.37 each on average. These counts move charge from anions to cations, so they compare only between sites with like neighbours, and to about 0.03 electron. In our tests an imbalance of under 0.2 electron followed the gradient poorly.", "Where the asymmetry is near 1, Vzz's sign and axis say little."]}, "run_times": {"this_property": ["r²SCAN single point with electric field gradients (24 atoms, 80 k-points): 13 s on 16 vCPUs (AMD EPYC).", "r²SCAN single point (24 atoms, 80 k-points): 26 s on 16 vCPUs (AMD EPYC).", "Together these used 10 vCPU-minutes."]}}